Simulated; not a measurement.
{"formula": "KTl2S2", "space_group": "R-3m", "property": "relaxed structure and formation energy", "method": {"name": "r²SCAN+rVV10", "program": "our DFT code"}, "notes": ["A learned potential took the relaxation's first steps, and DFT finished it. No distortion of lower symmetry was looked for, except any that an order of spins or orbitals brings, so the crystal may be unstable against one.", "The values with spin–orbit coupling rest on a further run, with no atom moved. All the others leave it out. In our tests on six compounds, our DFT code and VASP differed by 0.01 eV per atom on average in the coupling's effect on the formation energy.", "The hull is built from a list of measured and predicted phases of these elements, in the same method. Most of those were relaxed by a learned potential and then loosely by DFT, which in a few left the potential's cell as it was.", "Without spin–orbit coupling, which lowers free atoms of Tl, Pb, Bi and Po, the cohesive energy is too high.", "The states at the Fermi level are averaged over about 0.1 eV.", "The formation energy is relative to bcc K, hcp Tl and orthorhombic S₈.", "Our list of phases has no other structure of this formula, so none was compared."], "structure": {"cell": {"a": 4.068, "c": 28.323}, "sites": [["K", "3a", 0, 0, 0], ["Tl", "6c", 0, 0, 0.2079], ["S", "6c", 0, 0, 0.4079]], "relaxed_in": "r²SCAN+rVV10", "before_relaxation": {"source": "a calculated one from the Alexandria database", "space_group": "R-3m", "cell": {"a": 4.158, "c": 28.893}, "sites": [["K", "3a", 0, 0, 0], ["Tl", "6c", 0, 0, 0.2094], ["S", "6c", 0, 0, 0.4074]]}}, "values": {"formation_energy_eV_per_atom": -0.692, "energy_above_hull_meV_per_atom": 27, "cohesive_energy_eV_per_atom": 3.05, "band_gap_eV": 0.0, "states_at_fermi_level_per_eV_per_atom": 0.26, "unenhanced_sommerfeld_coefficient_mJ_per_K2_per_mol_of_atoms": 0.62, "density_g_per_cm3": 6.28, "volume_Å3_per_atom": 27.06, "magnetic_order": "none", "formation_energy_with_spin_orbit_eV_per_atom": -0.665, "band_gap_with_spin_orbit_eV": 0.0, "states_at_fermi_level_with_spin_orbit_per_eV_per_atom": 0.26, "dimensions_of_bonding": 3, "is_polar": false, "nearest_neighbours_Å": {"Tl–S": 2.76, "K–S": 3.16}, "neighbours": {"K": "6 S at 3.16 Å [KS₆ octahedron, angles 80 to 100°]", "Tl": "3 S at 2.76 Å and 3 Tl at 3.31 Å", "S": "3 Tl at 2.76 Å and 3 K at 3.16 Å"}, "lowest_mixture_of_other_formulas": [{"formula": "Tl2S", "space_group": "P3", "share_of_atoms": 0.45, "formation_energy_eV_per_atom": -0.418, "structure_is_from": "the Materials Project"}, {"formula": "K3TlS3", "space_group": "P2_1/c", "share_of_atoms": 0.35, "formation_energy_eV_per_atom": -1.063, "structure_is_by_analogy": true}, {"formula": "KTlS2", "space_group": "I4/mcm", "share_of_atoms": 0.2, "formation_energy_eV_per_atom": -0.794, "structure_is_by_analogy": true}], "energy_above_that_mixture_meV_per_atom": 27}, "notes_on_the_results": {"notes": ["Through its 3 S, Tl shares corners with 6 Tl (Tl–S–Tl 95°). That count leaves out K.", "The relaxed crystal is itself among the listed phases, one from Alexandria.", "No moments survive from a start with parallel spins."], "on_the_method": {"known_error": "On compounds with a large volume per atom in our tests, it missed measured formation enthalpies by 0.06 eV per atom and volumes by 1.7% on average. Its competing phases and elements may have used any of our builds. Put on one zero, their energies agreed within 0.13 meV per atom in nine of ten, but about one magnetic run in fifty ended in another state."}}, "run_times": {"relaxation_and_ground_state": ["The learned potential PET-MAD, first guess at the structure, which DFT may not use (5 atoms): 9 s on 4 vCPUs (Intel Xeon).", "Our DFT code, r²SCAN+rVV10 single point, 4 runs (5 atoms): from 6 s (100 k-points, spin-polarised) to 13 s (722 k-points) on 4 vCPUs (Intel Xeon), summing to 32 s.", "Our DFT code, r²SCAN+rVV10 relaxation (5 atoms, 338 k-points, 6 steps): 19 s on 16 vCPUs (Intel Xeon).", "Our DFT code, r²SCAN+rVV10 single point with band energies (5 atoms, 432 k-points, bands at 208 k-points): 6 s on 16 vCPUs (Intel Xeon).", "Our DFT code, r²SCAN+rVV10 single point with density of states (5 atoms, 144 k-points, 1,152-point k-mesh for the density of states): 7 s on 4 vCPUs (Intel Xeon).", "Our DFT code, r²SCAN+rVV10+SOC single point with density of states (5 atoms, 144 k-points, 1,152-point k-mesh for the density of states): 8 s on 16 vCPUs (Intel Xeon).", "Together these used 12 vCPU-minutes."]}}